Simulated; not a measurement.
{"formula": "GaAlAs2", "space_group": "P-4m2", "property": "a dopant's or impurity's charge states, levels and formation energy", "of": {"defect": "interstitial N"}, "series": ["Guests between the atoms in GaAlAs2 (P-4m2)", "N between the atoms in different crystals"], "results": {"r²SCAN": {"method": {"name": "r²SCAN supercell at one k-point, searched from several starting structures in PBEsol, corrected for its size, and set against HSE06's band edges, with the energies of the states that are stable or nearly so from a larger supercell of 96 atoms at four k-points", "program": "VASP 6.6.1 for the supercells and the alignment of the band edges, and our DFT code for the host's permittivities, gap in HSE06 and competing phases, with our own scripts for the search, the relaxations and the size correction", "known_error": "As it's run here, against 10 measured levels of interstitials (all in Si or Ge), this method was 0.08 eV off on average, or 7% of the gap (18% at worst), where guessing mid-gap is 27% off. Any that it didn't find in the gap (2) count as at its edge. That passed our mark. The tests of the method as it's run here weren't blind: the calculation, and our rules for which values count, were refined after results on those cases had been seen, though nothing was fitted to them. Formation energies were checked only for 8 interstitial 3d metals in Si, and were 0.43 eV (16%) from measured ones on average, and mostly too low.", "formation_energies": "They are VASP's, all raised by 0.13 eV, which is our DFT code's difference from it on single points at a charge of 0, each with its own elements. That is because VASP's PAW files here are lighter."}, "values": {"host_band_gap_in_HSE06_eV": 1.85, "stable_charges": [1, 0, -1], "transition_levels": [{"charges": "+1/0", "above_valence_band_eV": 0.12, "below_conduction_band_eV": 1.73}, {"charges": "0/-1", "above_valence_band_eV": 0.95, "below_conduction_band_eV": 0.89}], "formation_energy_with_fermi_level_at_valence_band_top_eV": {"+2": 4.24, "+1": 3.66, "0": 3.78, "-1": 4.73, "-3": 8.8}, "formation_energy_with_fermi_level_in_mid_gap_eV": 3.78, "growth_for_these_energies": {"favours_the_defect": "most", "chemical_potentials_from_elements_at_0_K_eV": {"N": -2.01}, "in_equilibrium_with": ["elemental As", "solid AlAs from the Materials Project", "solid AlN from the Materials Project"]}, "unpaired_electrons": {"+1": 0, "0": 1, "-1": 0}, "capture_of_a_carrier": {"check_of_the_relaxation_energy": {"method": "r²SCAN in VASP, on its own structures, corrected for each cell's size", "in_the_first_supercell_at_one_k_point_eV": 0.41, "in_96_atoms_with_four_k_points_eV": 0.44}, "charge_before": -1, "captures": "hole", "zero_phonon_line_eV": 0.95, "relaxation_energy_eV": 0.41, "mean_phonon_energy_meV": null, "huang_rhys_factor": null, "classical_barrier_to_nonradiative_capture_eV": 0.18, "emission_peak_if_radiative_eV": 0.54, "emission_width_at_300_K_eV": null}}, "bader_charges": {"method": "Bader's partition of r²SCAN's density in our DFT code, on VASP's structures and spins, in units of e. They are usually much smaller than formal charges.", "by_the_cell's_charge": {"+1": {"guest": -1.98, "nearest_neighbours": [{"element": "Al", "count": 2, "mean_charge": 2.24, "in_the_perfect_crystal": 2.11}, {"element": "As", "count": 1, "mean_charge": 0.32, "in_the_perfect_crystal": -1.45}]}, "0": {"guest": -2.0, "nearest_neighbours": [{"element": "Al", "count": 2, "mean_charge": 2.25, "in_the_perfect_crystal": 2.11}, {"element": "As", "count": 1, "mean_charge": 0.12, "in_the_perfect_crystal": -1.45}]}, "−1": {"guest": -2.0, "nearest_neighbours": [{"element": "Al", "count": 2, "mean_charge": 2.25, "in_the_perfect_crystal": 2.11}, {"element": "As", "count": 1, "mean_charge": -0.24, "in_the_perfect_crystal": -1.45}]}}}, "second_code": {"method": "Our DFT code repeated the stable states in r²SCAN as single points on VASP's structures and spins, with its own PAW files and its own energies of the elements. It then searched each for a lower electronic state, with the spin free and the atoms held. The structures, the band edges, any change in a larger supercell and any hydrogen-like estimate are taken from the first calculation, so those aren't checked.", "levels_above_valence_band": {"(+1/0)": {"VASP_eV": 0.12, "dft_eV": 0.12, "difference_as_percent_of_the_gap": 0.1}, "(0/−1)": {"VASP_eV": 0.95, "dft_eV": 0.95, "difference_as_percent_of_the_gap": 0.0}}, "formation_energy_from_the_elements_in_mid_gap": {"VASP_eV": 1.65, "dft_eV": 1.77, "difference_as_percent": 7.7}, "search_by_charge": {"+1": "It found no state more than 0.05 eV lower.", "0": "It found no state more than 0.05 eV lower.", "−1": "It found no state more than 0.05 eV lower."}}, "g0w0": {"method": "Our DFT code ran G₀W₀ from r²SCAN, without spin–orbit coupling, on the host's own cell, with a k-mesh of 4×4×3, and on the defect's closed shells, with the supercell's 48 sites and one k-point. A closed shell's quasiparticle gives the level with the atoms held, and our own code corrects that for the cell's size, taking its charge as a point. VASP's energy of the relaxation that follows is added where an electron leaves, and subtracted where one arrives. A level that takes several electrons at once is the mean of its steps. These levels weren't converged in the cell's size or checked against measurements, and a d or f level can depend strongly on the functional from which G₀W₀ starts.", "host's_gap_eV": 2.04, "levels": {"(+1/0)": {"r²SCAN's_level_as_percent_of_HSE06's_gap": 6, "G₀W₀'s_level_above_its_valence_band_eV": 0.26, "as_percent_of_its_gap": 13, "steps": [{"from_charge": 1, "to_charge": 0, "G₀W₀'s_level_with_the_atoms_held_eV": 0.4, "r²SCAN's_relaxation_energy_eV": 0.08, "change_in_a_larger_supercell_eV": -0.06}]}, "(0/−1)": {"r²SCAN's_level_as_percent_of_HSE06's_gap": 52, "G₀W₀'s_level_above_its_valence_band_eV": 1.03, "as_percent_of_its_gap": 50, "steps": [{"from_charge": -1, "to_charge": 0, "G₀W₀'s_level_with_the_atoms_held_eV": 0.62, "r²SCAN's_relaxation_energy_eV": 0.41}]}}}}, "HSE06": {"method": {"name": "HSE06 supercell at one k-point, with the atoms relaxed from where r²SCAN left them after a search in PBEsol, and corrected for its size, with r²SCAN's changes of energy in a larger supercell of 96 atoms at four k-points", "program": "Our DFT code, after the semilocal runs in VASP 6.6.1, with our own scripts for the search, the relaxations and the size correction", "known_error": "As it's run here, against 9 measured levels of interstitials (all in Si or Ge), this method was 0.13 eV off on average, or 12% of the gap (28% at worst), where guessing mid-gap is 26% off. Any that it didn't find in the gap (2) count as at its edge. That missed our pass mark, since it lacked over a fifth of the levels. It gave no value for 1 more. The tests of the method as it's run here weren't blind: the calculation, and our rules for which values count, were refined after results on those cases had been seen, though nothing was fitted to them."}, "values": {"host_band_gap_eV": 1.85, "stable_charges": [1, 0, -1], "transition_levels": [{"charges": "+1/0", "above_valence_band_eV": 0.06, "below_conduction_band_eV": 1.79}, {"charges": "0/-1", "above_valence_band_eV": 0.96, "below_conduction_band_eV": 0.88}], "capture_of_a_carrier": {"check_of_the_relaxation_energy": {"method": "r²SCAN in VASP, on its own structures, corrected for each cell's size", "in_the_first_supercell_at_one_k_point_eV": 0.41, "in_96_atoms_with_four_k_points_eV": 0.44}, "charge_before": -1, "captures": "hole", "zero_phonon_line_eV": 0.96, "relaxation_energy_eV": 0.49, "mean_phonon_energy_meV": null, "huang_rhys_factor": null, "classical_barrier_to_nonradiative_capture_eV": 0.11, "emission_peak_if_radiative_eV": 0.47, "emission_width_at_300_K_eV": null}}}, "DD-RSH-CAM": {"method": {"name": "DD-RSH-CAM supercell at one k-point, with the atoms relaxed from where r²SCAN left them after a search in PBEsol, and corrected for its size, with r²SCAN's changes of energy in a larger supercell of 96 atoms at four k-points", "program": "Our DFT code, after the semilocal runs in VASP 6.6.1, with our own scripts for the search, the relaxations and the size correction", "known_error": "As it's run here, against 9 measured levels of interstitials (all in Si or Ge), this method was 0.23 eV off on average, or 20% of the gap (54% at worst), and mostly too high, where guessing mid-gap is 26% off. Any that it didn't find in the gap (2) count as at its edge. That missed our pass mark, since it lacked over a fifth of the levels. It gave no value for 1 more. The tests of the method as it's run here weren't blind: the calculation, and our rules for which values count, were refined after results on those cases had been seen, though nothing was fitted to them."}, "values": {"host_band_gap_eV": 2.01, "stable_charges": [1, 0, -1], "transition_levels": [{"charges": "+1/0", "above_valence_band_eV": 0.13, "below_conduction_band_eV": 1.88}, {"charges": "0/-1", "above_valence_band_eV": 1.03, "below_conduction_band_eV": 0.98}], "capture_of_a_carrier": {"check_of_the_relaxation_energy": {"method": "r²SCAN in VASP, on its own structures, corrected for each cell's size", "in_the_first_supercell_at_one_k_point_eV": 0.41, "in_96_atoms_with_four_k_points_eV": 0.44}, "charge_before": -1, "captures": "hole", "zero_phonon_line_eV": 1.03, "relaxation_energy_eV": 0.48, "mean_phonon_energy_meV": null, "huang_rhys_factor": null, "classical_barrier_to_nonradiative_capture_eV": 0.16, "emission_peak_if_radiative_eV": 0.55, "emission_width_at_300_K_eV": null}}}}, "agreement": "The functionals r²SCAN, HSE06 and DD-RSH-CAM agree that this defect can turn positive (a donor level) or negative (an acceptor level), and that it is stable at a charge of +1, 0 and −1. A level counts here however deep it is, and needn't dope the crystal. Of the levels that can be compared, (+1/0) differs most: r²SCAN, HSE06 and DD-RSH-CAM put it 6%, 3% and 6% of the way up their gaps, and differ by 3% of the gap. These results aren't independent: the hybrids start from r²SCAN's structures and spins, or from each other's, and try no other charge, and r²SCAN takes HSE06's band edges.", "formation_energy_from_the_elements_in_mid_gap": {"about": "The guest comes from its element at 0 K, and any atom that it replaces returns to its own, so no compound limits their chemical potentials. The Fermi level is in the middle of HSE06's gap, and each method has its own lowest charge there. The elements have r²SCAN's structures and magnetic orders in each method, but for weak moments and moves worth under 0.05 eV, and any change that r²SCAN found in a larger supercell is added in each. Unless it's noted otherwise, the r²SCAN and rev-vdW-DF2 values are VASP's, shifted by our DFT code's difference from it on single points in r²SCAN. The HSE06 value comes from the same code and supercells as its levels, with no dispersion forces. The rev-vdW-DF2 value comes from single points in VASP on r²SCAN's structures and spins, at each charge within 0.5 eV of the lowest in r²SCAN. HSE06's and rev-vdW-DF2's formation energies haven't been checked against measurements. The charge in mid-gap is 0 in r²SCAN, 0 in HSE06, −1 in rev-vdW-DF2.", "r²SCAN": {"program": "VASP, shifted towards our DFT code", "charge": 0, "energy_eV": 1.77}, "HSE06": {"program": "our DFT code", "charge": 0, "energy_eV": 2.03, "by_charge_with_fermi_level_at_valence_band_top_eV": {"+1": 1.97, "0": 2.03, "−1": 2.99}}, "rev-vdW-DF2": {"program": "VASP, shifted towards our DFT code", "charge": -1, "energy_eV": 1.66}, "agreement": {"on_the_sign": "they agree", "spread_eV": 0.37, "spread_as_percent_of_the_mean_size": 20}}, "explaining_quantities": {"about": "These are for the first supercell, and the charges that came out stable, except those whose energy is only an estimate. Each functional relaxes from the last one's structure, and stops once it's predicted to gain under 8 meV more (16 in r²SCAN, after its first step), so distances may be a few hundredths of an Å off its own minimum, or still the last one's. One k-point can split bonds that should be equal, by as much as 6% for a soft centre in a narrow gap, and so a splitting of that size doesn't show a real distortion. A guest's move off its site may be false too. Orbitals are Kohn–Sham ones at the supercell's one k-point, which misses the band edges, and count from that functional's own valence-band top with no correction for the cell's charge, so they aren't transition levels. The nearest atoms needn't all be bonded.", "host_band_edges_on_r²SCAN's_structure_with_the_mean_potentials_aligned": {"r²SCAN": {"valence_band_top_eV": 0.0, "conduction_band_bottom_eV": 1.45}, "HSE06": {"valence_band_top_eV": -0.2, "conduction_band_bottom_eV": 1.65}}, "host_static_permittivity_in_r²SCAN_principal_values": [11.8, 11.8, 11.8], "r²SCAN": {"moments_and_shares": "within VASP's atomic spheres", "by_charge": {"+1": {"nearest_atoms_Å": {"As": [1.8, 3.4], "Al": [1.84, 1.85]}, "largest_move_of_a_host_atom_Å": 0.75, "the_cell's_moment_μB": 0, "highest_filled_orbital": {"eV": -0.26, "percent_on_the_guest": 16}, "lowest_empty_orbital": {"eV": 0.23, "percent_on_the_guest": 7}}, "0": {"nearest_atoms_Å": {"Al": [1.83, 1.84], "As": [1.83, 3.38]}, "largest_move_of_a_host_atom_Å": 0.75, "the_cell's_moment_μB": 1, "moment_on_the_guest_μB": 0.06, "highest_filled_orbital": {"eV": 0.05, "percent_on_the_guest": 5}, "lowest_empty_orbital": {"eV": 1.02, "percent_on_the_guest": 9}}, "-1": {"nearest_atoms_Å": {"Al": [1.79, 1.84], "As": [1.88, 3.33]}, "largest_move_of_a_host_atom_Å": 0.78, "the_cell's_moment_μB": 0, "highest_filled_orbital": {"eV": 0.36, "percent_on_the_guest": 10}, "lowest_empty_orbital": {"eV": 2.15, "percent_on_the_guest": 0}}}}, "HSE06": {"moments_and_shares": "Hirshfeld's and Voronoi's, in our DFT code", "by_charge": {"+1": {"nearest_atoms_Å": {"As": [1.79, 3.4], "Al": [1.84, 1.85]}, "largest_move_of_a_host_atom_Å": 0.75, "the_cell's_moment_μB": 0, "highest_filled_orbital": {"eV": -0.33, "percent_on_the_guest": 6}, "lowest_empty_orbital": {"eV": 0.57, "percent_on_the_guest": 6}}, "0": {"nearest_atoms_Å": {"As": [1.82, 3.39], "Al": [1.82, 1.83]}, "largest_move_of_a_host_atom_Å": 0.75, "the_cell's_moment_μB": 1, "moment_on_the_guest_μB": 0.08, "highest_filled_orbital": {"eV": 0.0, "percent_on_the_guest": 4}, "lowest_empty_orbital": {"eV": 1.44, "percent_on_the_guest": 7}}, "-1": {"nearest_atoms_Å": {"Al": [1.79, 1.84], "As": [1.88, 3.33]}, "largest_move_of_a_host_atom_Å": 0.77, "the_cell's_moment_μB": 0, "highest_filled_orbital": {"eV": 0.27, "percent_on_the_guest": 6}, "lowest_empty_orbital": {"eV": 2.5, "percent_on_the_guest": 1}}}}, "DD-RSH-CAM": {"moments_and_shares": "Hirshfeld's and Voronoi's, in our DFT code", "by_charge": {"+1": {"nearest_atoms_Å": {"As": [1.78, 3.4], "Al": [1.84, 1.84]}, "largest_move_of_a_host_atom_Å": 0.75, "the_cell's_moment_μB": 0, "highest_filled_orbital": {"eV": -0.33, "percent_on_the_guest": 5}, "lowest_empty_orbital": {"eV": 0.69, "percent_on_the_guest": 6}}, "0": {"nearest_atoms_Å": {"As": [1.81, 3.39], "Al": [1.82, 1.83]}, "largest_move_of_a_host_atom_Å": 0.74, "the_cell's_moment_μB": 1, "moment_on_the_guest_μB": 0.08, "highest_filled_orbital": {"eV": 0.03, "percent_on_the_guest": 4}, "lowest_empty_orbital": {"eV": 1.54, "percent_on_the_guest": 7}}, "-1": {"nearest_atoms_Å": {"Al": [1.78, 1.83], "As": [1.86, 3.32]}, "largest_move_of_a_host_atom_Å": 0.75, "the_cell's_moment_μB": 0, "highest_filled_orbital": {"eV": 0.3, "percent_on_the_guest": 6}, "lowest_empty_orbital": {"eV": 2.57, "percent_on_the_guest": 1}}}}}, "structure": {"host": {"relaxed_in": "r²SCAN", "relaxed_by": "our DFT code", "cell": {"a": 4.014, "c": 5.669}, "sites": [["Ga", "1a", 0, 0, 0], ["Al", "1c", 0.5, 0.5, 0.5], ["As", "2g", 0, 0.5, 0.2507]], "starting_structure": "an ordered model of a disordered alloy, made by putting other elements into a structure from the Materials Project or the Crystallography Open Database and relaxing it with the learned potential PET-OMat"}, "defect_in_r²SCAN": {"supercell_vectors_Å": [[-4.014, -8.028, -5.669], [4.014, -8.028, 5.669], [-8.028, 4.014, 5.669]], "the_16_nearest_atoms_from_the_guest_by_charge_Å": {"+1": [["As", 0.05, -0.09, 1.8], ["Al", 0.01, -1.74, -0.6], ["Al", 0.06, 1.75, -0.58], ["As", -2.0, 2.02, -1.86], ["As", 2.1, -2.02, -1.82], ["As", 2.12, 1.99, -1.83], ["As", -2.03, -2.07, -1.86], ["Ga", -2.2, -0.08, 2.72], ["Ga", 2.3, 0.01, 2.74], ["Ga", -2.01, -0.03, -3.21], ["Ga", 2.1, -0.02, -3.23], ["As", 0.03, -3.74, 1.05], ["As", 0.06, 3.76, 1.01], ["As", -3.95, -0.04, 1.03], ["As", 4.07, 0.01, 1.08], ["Al", -3.93, 1.99, -0.37]], "0": [["Al", 0.04, 1.75, -0.53], ["As", 0.05, -0.24, 1.81], ["Al", 0.02, -1.75, -0.56], ["As", -2.0, 2.02, -1.83], ["As", 2.11, 1.99, -1.79], ["As", 2.1, -2.03, -1.79], ["As", -2.03, -2.08, -1.81], ["Ga", -2.16, -0.04, 2.78], ["Ga", 2.26, 0.0, 2.79], ["Ga", -2.02, -0.03, -3.16], ["Ga", 2.1, -0.02, -3.18], ["As", 0.06, 3.75, 1.05], ["As", 0.05, -3.77, 1.05], ["As", -3.93, -0.03, 1.08], ["As", 4.04, 0.01, 1.14], ["Al", -3.93, 1.99, -0.33]], "-1": [["Al", 0.04, 1.74, -0.44], ["Al", 0.03, -1.8, -0.38], ["As", 0.05, -0.56, 1.8], ["As", -2.01, 2.0, -1.75], ["As", 2.12, 1.96, -1.7], ["As", -2.01, -2.13, -1.69], ["As", 2.09, -2.09, -1.67], ["Ga", -2.03, -0.03, 2.83], ["Ga", 2.14, -0.03, 2.84], ["Ga", -2.0, -0.09, -3.03], ["Ga", 2.1, -0.08, -3.06], ["As", 0.08, 3.7, 1.16], ["As", -3.9, -0.06, 1.2], ["As", 0.05, -3.98, 1.07], ["As", 4.01, -0.04, 1.25], ["Al", -3.92, 1.94, -0.23]]}}}, "notes": {"on all the methods": ["Charges from +3 to −3 were calculated, in a supercell of 48 atoms whose images lie 10.6 Å apart. There, at one mean-value k-point, away from Γ, VASP relaxed 104 defect structures with PBEsol, and then, with r²SCAN, the best at each charge that the defect held. A relaxation stops, often at its first step in the second functional, once it is predicted to gain under 4 meV more in the first or 8 meV in the second (16 after its first step), and that gain is counted. One that runs out of steps may have up to 50 meV left. The size correction (after Kumagai and Oba) uses a static permittivity of 11.8. Of the structures in PBEsol, 48 began from random places, at charges of +1, 0, −1 and −3, and six of these came to no usable end. Where PBEsol left other forms near the best there, the lowest few were relaxed in r²SCAN too. Last, four in PBEsol began from the best structure of a nearby charge. That stage found no clearly lower state that is counted.", "Only its likeliest places and some random ones were calculated, so a lower one may have been missed.", "A guest that takes a host atom's site, and leaves that atom between the others, can count as this defect too, but the search often misses such forms. The values aren't compared with those of the two as separate defects, which may cost less.", "Only the nearest neighbours are listed, so longer bonds may be left out.", "Every value leaves out spin–orbit coupling, which in r²SCAN narrows the host's gap by 0.10 eV (7%).", "The host was relaxed with its symmetry kept. On a coarser k-mesh that both codes took, VASP's gap with the supercell's PAW files differs from our DFT code's in HSE06 by −0.003 eV (−0.2%), and in DD-RSH-CAM by −0.003 eV (−0.2%).", "DD-RSH-CAM's share of exact exchange comes from the electronic permittivity in r²SCAN, and wasn't made self-consistent. Fitted to the screening in the random-phase approximation on r²SCAN's bands, its inverse range is 1.20 Å⁻¹.", "The search can still miss a lower structure. In 91 settled defects of a random sample, twelve further random starting structures at each charge that they held lowered the least energy at some Fermi level by over 0.1 eV in 11, in r²SCAN's first supercell. The median of those falls was 0.4 eV (17% of the gap), and the largest 1.9 eV. Counting unstable charges too, 27 of 424 states fell by over 0.1 eV. This record's values include no such further random structures.", "To scale any error here, 0.1 eV is 5.4% of this crystal's gap in HSE06. The tests and other runs of ours that the methods' notes cite mostly used earlier builds of the programs."], "on r²SCAN": ["Aligned by the mean electrostatic potential, HSE06's valence-band top lies 0.20 eV below r²SCAN's, and its conduction-band bottom 0.19 eV above r²SCAN's, whose gap is 1.45 eV with the supercell's settings. Unless it is said below, a deep level stays put while those edges move, so its depth changes by that edge's shift.", "With r²SCAN, VASP also relaxed the states that are stable or nearly so in a larger supercell, of 96 atoms whose images lie 13.9 Å apart, and corrected them likewise. That changed their energies by +0.16 eV at +1, +0.09 eV at 0 and +0.09 eV at −1. In that cell they and the perfect crystal were last relaxed with four k-points in place of one, which by itself changed their energies by up to 0.05 eV. The results include those changes, while the structures and the relaxation that follows a capture are the first cell's. Any other charge takes the change of the nearest one that was repeated. Counting from the valence-band top, the first cell alone gave (+1/0) at 0.18 eV; (0/−1) at 0.96 eV.", "At a charge of −1, it has 2 Al at 1.79 to 1.84 Å and 1 As at 1.88 Å, and one As atom has moved 0.8 Å away from it. At a charge of 0, with one unpaired electron and 60% of the atoms' spin on one As, it has 2 Al at 1.83 Å and 1 As at 1.83 Å, and one As atom has moved 0.8 Å away from it. At a charge of +1, it has 1 As at 1.80 Å and 2 Al at 1.84 Å, and one As atom has moved 0.8 Å away from it.", "At a charge of −3 it or the atoms near it can rearrange, but the best such structure that was found misses being stable by 0.38 eV where it comes nearest: it has 2 Al at 1.88 Å and 2 Ga at 2.02 Å.", "These energies put the crystal 4 meV per atom above its competing phases of other formulas, which is within the functional's error, so it is taken as level with them, which narrows the chemical potentials' range or fixes them. From its element at 0 K, whatever else that would form, it costs 2.01 eV less.", "At a charge of −1 the defect can capture a hole from the valence-band top, which frees 0.95 eV. The atoms then move, by 3.7 amu^½ Å in mass-weighted distance, and give 0.41 eV to phonons, so the emission peaks at 0.54 eV. Of that relaxation, 0.03 eV is the correction for the cell's size, mostly for the ions' polarisation beyond it. The motion and its forces are only those within the cell. The two states' parabolas cross 0.18 eV up, which is the classical barrier to capture without light. Any error in HSE06's gap passes into these energies. With the atoms held, the captured hole's level lies near its band as the supercell's own run has that, which needn't be at the edge from which these energies count. So it may be mixed with that band's states, which would weaken the forces, and the phonons' energy, the Huang–Rhys factor and any emission's width aren't settled. In our tests of an earlier version of this method in GaN, emission peaks were 0.15 to 0.9 eV too low, or 4 to 26% of its gap.", "With the Fermi level at the valence-band top, the formation energy is 4.99 eV at a charge of +3 and 7.62 eV at −2. By these runs those charges are never stable, and in a larger cell the defect may not keep them.", "N₂ is taken as no richer than at 1000 K and 1 bar, and all else is at 0 K.", "At a charge of +2, where it isn't stable, the last carriers may be the band's own, which only so small a cell holds near the defect. The level (+1/0) lies inside r²SCAN's own valence band, and would leave the gap if it moved with that edge to HSE06's.", "The chemical potentials rest on energies at 0 K in r²SCAN, by our DFT code, of the elements, the host and any competing phases, each relaxed within its symmetry and searched for lower magnetic states in small cells. Those phases were picked from lists of known and predicted crystals by earlier calculations and learned potentials' estimates, so one may have been missed. Unmeasured cells that seem to be only the host with a little of the guest weren't counted."], "on HSE06": ["Our DFT code then relaxed the perfect cell and eight of the defect's structures in HSE06, on the same lattice. The perfect cell's atoms hardly moved. The valence-band top and the gap of 1.85 eV are HSE06's by our DFT code for the crystal's own cell, whose atoms were relaxed likewise, but on a k-mesh and with its symmetry kept. That hardly changed the gap.", "At each structure's end our DFT code searched for a lower electronic state, with the net spin free. The atoms were held in that search, so it can miss a state that is lower only once they have moved. For the states that count it found none more than 0.03 eV lower.", "With r²SCAN, VASP also relaxed the states that are stable or nearly so in a larger supercell, of 96 atoms whose images lie 13.9 Å apart, and corrected them likewise. That changed their energies by +0.16 eV at +1, +0.09 eV at 0 and +0.09 eV at −1. In that cell they and the perfect crystal were last relaxed with four k-points in place of one, which by itself changed their energies by up to 0.05 eV. HSE06 wasn't run in that cell, and its energies at those charges are given the same changes. Any other charge takes the change of the nearest one that was repeated.", "As the Fermi level rises through the gap, the defect's charge goes from +1 to 0, then −1. (+1/0) lies 0.06 eV above the valence-band top and 1.79 eV below the conduction-band bottom. (0/−1) lies 0.96 eV above the valence-band top and 0.88 eV below the conduction-band bottom.", "Counting from the valence-band top, the study from r²SCAN's energies, in the same gap, has (+1/0) at 0.12 eV; (0/−1) at 0.95 eV.", "At a charge of −1, it has 2 Al at 1.79 to 1.84 Å and 1 As at 1.88 Å, and one As atom has moved 0.8 Å away from it. At a charge of 0, with one unpaired electron and 55% of the atoms' spin on one As, it has 2 Al at 1.83 Å and 1 As at 1.82 Å, and one As atom has moved 0.7 Å away from it. At a charge of +1, it has 1 As at 1.79 Å and 2 Al at 1.84 Å, and one As atom has moved 0.7 Å away from it.", "At a charge of −3 it can rearrange, but the best such structure that was found misses being stable by 0.42 eV where it comes nearest: it has 2 Al at 1.88 Å and 2 Ga at 2.01 Å.", "In HSE06 some of the charge is in a band at a charge of +3, so that state is left out.", "The defect's own relaxation in HSE06 gained 0.05 eV at +2, 0.02 eV at +1, 0.02 eV at 0, 0.01 eV at −1, 0.02 eV at −2 and 0.02 eV at −3.", "At a charge of −1 the defect can capture a hole from the valence-band top, which frees 0.96 eV. The atoms then move, by 3.9 amu^½ Å in mass-weighted distance, and give 0.49 eV to phonons, so the emission peaks at 0.47 eV. Of that relaxation, 0.03 eV is the correction for the cell's size, mostly for the ions' polarisation beyond it. The motion and its forces are only those within the cell. The two states' parabolas cross 0.11 eV up, which is the classical barrier to capture without light. Any error in HSE06's gap passes into these energies. With the atoms held, the captured hole's level lies near its band as the supercell's own run has that, which needn't be at the edge from which these energies count. So it may be mixed with that band's states, which would weaken the forces, and the phonons' energy, the Huang–Rhys factor and any emission's width aren't settled. This hybrid's light, as it's calculated here, wasn't checked against measurement.", "The level (+1/0) lies so near the valence-band top that the charge +1 may not be stable.", "The search can miss holes that are trapped on separate anions, and the hybrid was given a further start for them only where its notes say so, on one choice of atoms. So a state with several holes may lie lower than any here, by some tenths of an eV or more, which would move or add levels on the valence band's side."], "on DD-RSH-CAM": ["Our DFT code then relaxed the perfect cell and eight of the defect's structures in DD-RSH-CAM, on the same lattice. The perfect cell's atoms moved by up to 0.01 Å, which gained 0.01 eV, and the defect's structures were given the same moves beforehand. The valence-band top and the gap of 2.01 eV are DD-RSH-CAM's by our DFT code for the crystal's own cell, whose atoms were relaxed likewise, but on a k-mesh and with its symmetry kept. That narrowed the gap by 0.01 eV. DD-RSH-CAM's share of exact exchange falls from 100% at short range to 10% at long range, which is the inverse of the crystal's electronic permittivity, and is half way between at 0.4 Å.", "At each structure's end our DFT code searched for a lower electronic state, with the net spin free. The atoms were held in that search, so it can miss a state that is lower only once they have moved. For the states that count it found none more than 0.03 eV lower.", "With r²SCAN, VASP also relaxed the states that are stable or nearly so in a larger supercell, of 96 atoms whose images lie 13.9 Å apart, and corrected them likewise. That changed their energies by +0.16 eV at +1, +0.09 eV at 0 and +0.09 eV at −1. In that cell they and the perfect crystal were last relaxed with four k-points in place of one, which by itself changed their energies by up to 0.05 eV. DD-RSH-CAM wasn't run in that cell, and its energies at those charges are given the same changes. Any other charge takes the change of the nearest one that was repeated.", "As the Fermi level rises through the gap, the defect's charge goes from +1 to 0, then −1. (+1/0) lies 0.13 eV above the valence-band top and 1.88 eV below the conduction-band bottom. (0/−1) lies 1.03 eV above the valence-band top and 0.98 eV below the conduction-band bottom.", "Counting from the valence-band top, the study from r²SCAN's energies, in HSE06's gap of 1.8 eV, has (+1/0) at 0.12 eV; (0/−1) at 0.95 eV. That puts (+1/0) 1.73 eV and (0/−1) 0.89 eV below HSE06's conduction-band bottom.", "At a charge of −1, it has 2 Al at 1.78 to 1.83 Å and 1 As at 1.86 Å, and one As atom has moved 0.8 Å away from it. At a charge of 0, with one unpaired electron and 55% of the atoms' spin on one As, it has 1 As at 1.81 Å and 2 Al at 1.82 Å, and one As atom has moved 0.7 Å away from it. At a charge of +1, it has 1 As at 1.78 Å and 2 Al at 1.84 Å, and one As atom has moved 0.7 Å away from it.", "At a charge of −3 it can rearrange, but the best such structure that was found misses being stable by 0.13 eV where it comes nearest: it has 2 Al at 1.87 Å and 2 Ga at 2.00 Å.", "In DD-RSH-CAM some of the charge is in a band at a charge of +3, so that state is left out.", "The defect's own relaxation in DD-RSH-CAM gained 0.05 eV at +2, 0.03 eV at +1, 0.03 eV at 0, 0.03 eV at −1, 0.03 eV at −2 and 0.04 eV at −3.", "At a charge of −1 the defect can capture a hole from the valence-band top, which frees 1.03 eV. The atoms then move, by 4.0 amu^½ Å in mass-weighted distance, and give 0.48 eV to phonons, so the emission peaks at 0.55 eV. Of that relaxation, 0.03 eV is the correction for the cell's size, mostly for the ions' polarisation beyond it. The motion and its forces are only those within the cell. The two states' parabolas cross 0.16 eV up, which is the classical barrier to capture without light. Any error in DD-RSH-CAM's gap passes into these energies. With the atoms held, the captured hole's level lies near its band as the supercell's own run has that, which needn't be at the edge from which these energies count. So it may be mixed with that band's states, which would weaken the forces, and the phonons' energy, the Huang–Rhys factor and any emission's width aren't settled. This hybrid's light, as it's calculated here, wasn't checked against measurement.", "The search can miss holes that are trapped on separate anions, and the hybrid was given a further start for them only where its notes say so, on one choice of atoms. So a state with several holes may lie lower than any here, by some tenths of an eV or more, which would move or add levels on the valence band's side."]}, "run_times": ["HSE06 single point, with a search for lower states, in our DFT code, 2 runs (48 to 49 atoms): 790 to 1,410 s each on 8 vCPUs (Intel Xeon).", "HSE06 relaxation, with a search for lower states, in our DFT code, 9 runs (48 to 49 atoms): 137 to 4,939 s each on 8 vCPUs (AMD EPYC, Intel Xeon).", "HSE06 band edges of the host in our DFT code, 2 runs (4 atoms): 15 to 25 s each on 16 vCPUs (Intel Xeon).", "HSE06 relaxation of the host's own cell in our DFT code (4 atoms): 9 s on 8 vCPUs (AMD EPYC).", "DD-RSH-CAM single point, with a search for lower states, in our DFT code, 2 runs (48 to 49 atoms): 622 to 1,273 s each on 8 vCPUs (AMD EPYC, Intel Xeon).", "DD-RSH-CAM relaxation, with a search for lower states, in our DFT code, 9 runs (48 to 49 atoms): 284 to 4,326 s each on 8 vCPUs (AMD EPYC, Intel Xeon).", "DD-RSH-CAM band edges of the host in our DFT code, 2 runs (4 atoms): 16 to 31 s each on 16 vCPUs (AMD EPYC, Intel Xeon).", "DD-RSH-CAM relaxation of the host's own cell in our DFT code (4 atoms): 11 s on 8 vCPUs (AMD EPYC).", "HSE06 single point of a reference in our DFT code (2 atoms): 8 s on 8 vCPUs (AMD EPYC).", "r²SCAN single point, with a search for lower states, in our DFT code, 4 runs (48 to 49 atoms): 55 to 193 s each on 8 vCPUs (AMD EPYC, Intel Xeon).", "r²SCAN single point of a reference in our DFT code (2 atoms): 3 s on 8 vCPUs (AMD EPYC).", "G₀W₀ of the host in our DFT code (4 atoms): 9 s on 16 vCPUs (AMD EPYC).", "G₀W₀ of a doped supercell in our DFT code, 2 runs (49 atoms): 76 to 179 s each on 16 vCPUs (Intel Xeon)."]}